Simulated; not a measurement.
{"step": "C2H6* → C2H5* + H*", "face": "Pt(111)", "about": "Part of a network of reactions for the thermal atomic layer deposition of Pt on itself. The slab was cut from the crystal at rev-vdW-DF2's lattice (a = 3.954 Å), and is 6.8 Å thick, with its lowest 50% of atoms held. In rev-vdW-DF2's tests of this slab with Cl, CO and an adatom, a finer k-mesh than the energies' moved an energy of adsorption by up to 0.02 eV (1.5%), a wider cell (where the site was the same) by 0.03 eV (1.7%), and more held layers by 0.04 eV (2.7%), where the percentages are of those energies' mean size.", "method": "Plane-wave PAW DFT in our DFT code. rev-vdW-DF2 made the structures and vibrations, from starts that learned potentials proposed, and r²SCAN+rVV10, optB88-vdW and RPBE are single points on those structures. optB88-vdW is close kin to rev-vdW-DF2, so their agreement shows little, and RPBE has no dispersion, so it binds large fragments too weakly. A star marks what is adsorbed. Each fragment is alone in its cell on a clean face, where a film that grows is crowded and rough. Energies are electronic, with no zero-point energy unless they say so. The slab is Pt76, with its lowest 38 atoms held, in a cell of 1.29 nm² by 25 Å, with a dipole correction. Its k-mesh is 2×2 shifted for structures and 3×3 shifted for energies, which are extrapolated from a Gaussian smearing of 0.2 eV. Each energy had a search for lower electronic states. rev-vdW-DF2's also tested for a magnet, and the other methods have spin only where it found one. Wavenumbers are with the slab held still, so by the reduced mass the stretch of a bond to one of its atoms is too low, by up to about half where that atom is much the lighter. Reactants and products are each at their lowest found, and apart, from runs that aren't among those timed here. Free molecules and solids were relaxed in rev-vdW-DF2 too, in cells and meshes of their own, and each method has one cutoff for them and the slab. Atoms count as bonded within 1.22 times the sum of their covalent radii plus 0.1 Å, and hollows of different stacking aren't told apart.", "search": "The learned potential PET-MAD began 18 scans and 40 guesses with the bonds half made, and refined the lowest, which it also tried at 24 other places. Another learned potential climbed from 32 copies of the lowest tops. DFT tried 1 of the lowest paths, and a lower one may exist. Moves between sites and conformers are taken to be faster than the step. One calculator jumped between all these structures, which is the likely cause of any warning on its trajectory's energy.", "known_errors": ["Against 15 barriers of small molecules on Ru, Rh, Ir and NiAl, derived from measurements (three are those of functionals that match molecular beams, one of them RPBE), the mean absolute error was 0.41 eV (46% of the mean size) in rev-vdW-DF2, 0.50 (55%) in r²SCAN+rVV10, 0.35 (39%) in optB88-vdW and 0.16 (18%) in RPBE. On average rev-vdW-DF2 put the 7 from the gas 0.56 eV (77%) too low, the 5 splittings on the surface 0.29 eV (31%) too low and the 3 recombinations 0.28 eV (22%) too high. In rev-vdW-DF2, 29 differences between them of over 0.2 eV (0.87 on average) were 58% off, and 86% had the right sign. So rev-vdW-DF2 missed our pass mark (0.2 eV and 25%, with differences under 50% off and 85% right in sign). RPBE met it. Trends between faces are barely tested. No measured case had a halogen, a precursor or a large ligand, or was on Mo or a silicide.", "A random 162 steps were searched again on PET-MAD alone, about three times as hard and from another seed. In rev-vdW-DF2 its top was over 0.1 eV lower (about 14% of a typical barrier) in 24, and that much higher in 11. Only 10 of the lower ones were converged saddles that lead to the products, and those were at most 0.5 eV lower.", "As a test of the program alone, VASP made r²SCAN+rVV10 single points on the same structures for 1099 steps of smaller fragments without spin. Its barriers differed from our DFT code's by a mean 0.004 eV (0.6% of their mean size), and by at most 0.03."], "outcome": "The top is a saddle that was converged on DFT's forces, with a negative curvature along its mode. DFT relaxations from its two sides gave the structures before and after it. Those could stop at 0.05 eV/Å, so either may be a shelf and no true minimum.", "top_above_the_reactants_eV": {"rev-vdW-DF2": 0.59, "r²SCAN+rVV10": 0.5, "optB88-vdW": 0.71, "RPBE": 0.89, "range": "0.39 eV, 58% of their mean size (0.21 eV without RPBE)"}, "top_above_the_free_molecule_eV": {"rev-vdW-DF2": 0.3, "r²SCAN+rVV10": 0.12, "optB88-vdW": 0.36, "RPBE": 1.09, "range": "0.97 eV, 207% of their mean size (0.24 eV without RPBE)", "signs": "agree"}, "reaction_energy_eV": {"rev-vdW-DF2": -0.2, "r²SCAN+rVV10": -0.37, "optB88-vdW": -0.1, "RPBE": 0.13, "range": "0.50 eV, 250% of their mean size (0.27 eV without RPBE)", "signs": "differ, but only by RPBE's"}, "rates": {"about": "By transition-state theory, at kT/h over the highest in free energy of the top and the two sides, with no tunnelling, diffusion or count of equivalent paths. Where two fragments meet, a constant is per site, and is to be multiplied by both coverages. The adsorbate's atoms vibrate harmonically on a rigid slab, with imaginary modes and those under 50 cm⁻¹ raised to that, which understates the entropy of what is loosely bound.", "°C": [200, 300, 400], "forward": {"rev-vdW-DF2_zero_point_change_to_the_top_eV": -0.12, "rev-vdW-DF2_prefactor_over_the_top_at_300_°C_per_s": "3.8e+11", "log10_rate_constant_per_s": {"rev-vdW-DF2": [6.5, 7.4, 8.1], "r²SCAN+rVV10": [7.4, 8.2, 8.7], "optB88-vdW": [5.3, 6.4, 7.2], "RPBE": [3.3, 4.8, 5.8], "range": [4.1, 3.4, 2.9], "range_without_RPBE": [2.1, 1.8, 1.5]}}, "backward": {"rev-vdW-DF2_zero_point_change_to_the_top_eV": 0.01, "rev-vdW-DF2_prefactor_over_the_top_at_300_°C_per_s": "1.3e+13", "log10_rate_constant_per_s": {"rev-vdW-DF2": [4.6, 6.1, 7.2], "r²SCAN+rVV10": [3.7, 5.4, 6.6], "optB88-vdW": [4.4, 6.0, 7.1], "RPBE": [4.9, 6.4, 7.4], "range": [1.2, 1.0, 0.8], "range_without_RPBE": [0.9, 0.7, 0.6]}}, "from_the_gas": {"about": "Of an ideal gas that is trapped at every collision, and then either leaves or takes this step, on 15 sites a nm².", "collisions_per_site_and_s_at_10_Pa": [15000.0, 13000.0, 12000.0], "log10_chance_per_collision": {"rev-vdW-DF2": [-4.7, -4.2, -3.8], "r²SCAN+rVV10": [-2.8, -2.6, -2.5], "optB88-vdW": [-5.3, -4.7, -4.3], "RPBE": [-13.2, -11.2, -9.8], "range": [10.4, 8.6, 7.3], "range_without_RPBE": [2.5, 2.1, 1.8]}}}, "in_rev-vdW-DF2": {"apart": {"C2H6*": "no bond to the slab", "C2H5*": "C to 1 Pt", "H*": "H to 3 Pt"}, "along_the_path": {"before": {"eV_against_the_top_on_the_structures_mesh": -0.61, "parting_C5–H7_Å": 1.12, "bonded": "no bond to the slab"}, "top": {"eV_against_the_top_on_the_structures_mesh": 0.0, "parting_C5–H7_Å": 1.49, "bonded": "C to 1 Pt; H to 1 Pt"}, "after": {"eV_against_the_top_on_the_structures_mesh": -0.64, "parting_C5–H7_Å": 2.58, "bonded": "C to 1 Pt; H to 3 Pt"}}, "at_the_top": {"bonds_to_the_slab_Å": {"C5–Pt(s)": [2.28], "H7–Pt(s)": [1.66]}, "own_bonds_Å": {"C1–H2": 1.1, "C1–H3": 1.1, "C1–H4": 1.1, "C1–C5": 1.51, "C5–H6": 1.1, "C5–H8": 1.1}, "bader_charge_e": 0.19, "bader_charges_e": {"C1": 0.04, "H2": 0.02, "H3": 0.02, "H4": 0.02, "C5": -0.1, "H6": 0.07, "H7": 0.09, "H8": 0.05}, "work_function_eV": {"clean": 5.95, "with_it": 5.34}, "d_band_centre_of_the_bonded_atoms_when_clean_eV": -2.18, "largest_move_of_a_slab_atom_Å": 0.16, "wavenumbers_cm-1": "916i 51 79 104 195 234 379 497 679 910 947 1034 1148 1202 1354 1394 1414 1425 1751 2917 2956 2979 2988 3014", "structure_Å": "C1 0.00 0.00 3.06; H2 0.46 0.92 2.66; H3 -0.14 0.14 4.15; H4 0.71 -0.83 2.91; C5 -1.34 -0.28 2.43; H6 -2.03 0.57 2.45; H7 -1.12 -1.30 1.36; H8 -1.87 -1.13 2.89; Pt(s) -1.34 -0.18 0.15"}}, "notes": ["In RPBE the reactant lies above the free molecule at this structure, so that method's rates here mean little.", "No barrier was sought between the gas and its adsorbed state."], "run_times": ["a search for a fragment's poses with the learned potential PET-MAD (84 atoms): 431 s on 16 vCPUs (Intel Xeon).", "a search for a step's saddles with the learned potential PET-MAD (84 atoms): 959 s on 16 vCPUs (Intel Xeon).", "rev-vdW-DF2 search for a saddle and its ends in our DFT code, with the learned potential PET-MAD choosing the steps (84 atoms): 1,956 s on 16 vCPUs (Intel Xeon).", "rev-vdW-DF2 relaxation of a slab in our DFT code (76 atoms): 85 s on 16 vCPUs (Intel Xeon).", "rev-vdW-DF2 single point on a slab in our DFT code, with a search for lower electronic states, 3 runs (76 to 84 atoms): 26 to 538 s each on 16 vCPUs (AMD EPYC).", "r²SCAN+rVV10 single point on a slab in our DFT code, with a search for lower electronic states, 2 runs (76 to 84 atoms): 201 to 307 s each on 16 vCPUs (AMD EPYC).", "optB88-vdW single point on a slab in our DFT code, with a search for lower electronic states, 2 runs (76 to 84 atoms): 106 to 189 s each on 16 vCPUs (AMD EPYC, Intel Xeon).", "RPBE single point on a slab in our DFT code, with a search for lower electronic states, 2 runs (76 to 84 atoms): 81 to 88 s each on 16 vCPUs (Intel Xeon).", "searches for saddles and their ends with a learned potential, and not DFT (84 atoms): 17 s on one shared H100.", "rev-vdW-DF2 force constants of an adsorbate by finite differences in our DFT code, 2 runs (84 atoms): 515 to 1,819 s each on 16 vCPUs (AMD EPYC, Intel Xeon)."]}